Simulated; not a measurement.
{"formula": "NaCeMgBr6", "space_group": "P-31c", "property": "magnetic ground state among collinear orders", "method": {"name": "r²SCAN+U (U = 1 eV on Ce)", "program": "dft", "known_error": "On oxides and halides of Ce and uranium we have tested it on only two measured magnets, which are too few to give its error."}, "notes": ["The moments are spins alone, and a site's is that within a sphere whose radius is about 0.4 of its atom's shortest bond.", "This is the lowest state found from seven collinear starts.", "In our tests on UO₂, CeO₂ and CeF₃, the gap in r²SCAN+U was about 1 to 3 eV too narrow (against the measured gaps in Chen and Kaltsoyannis, J. Phys. Chem. C 126, 11426, 2022; Lukens et al., Chemical Science, 2023; and Itoh et al., Journal of Luminescence, 2009)."], "caution": "Some of these results are doubtful; see the notes after them.", "values": {"magnetic_order": "ferromagnetic", "kind_of_order_is_decided_in_this_method": false, "net_moment_μB_per_formula_unit": 1.0, "magnetisation_T": 0.04, "site_moments_μB": {"Ce": 1.01}}, "structure": {"cell": {"a": 7.152, "c": 13.04}, "sites": [["Na", "2b", 0, 0, 0], ["Ce", "2c", "1/3", "2/3", 0.25], ["Mg", "2d", "2/3", "1/3", 0.25], ["Br", "12i", 0.025, 0.3632, 0.6294]], "relaxed_in": "r²SCAN+U (U = 1 eV on Ce)", "starting_structure": "a calculated one from the Alexandria database"}, "ground_state": {"method": "r²SCAN+U", "program": "dft", "energy_above_hull_meV_per_atom": 30}, "notes_on_the_results": {"notes": ["The magnetic order is undecided, since the lowest states are too close to rank with confidence. One of them has opposed spins and no net moment, and the values are for another. The spins lie 7.2 Å or more apart and hardly couple, so they would be paramagnetic at all but the lowest temperatures.", "The electrons with a U may settle in several states, and this is the lowest that a search found in this cell. The moment on Ce is the spin alone, without the orbital moment, which opposes the spin and is usually larger. A run that starts from free atoms' orbitals, with high parallel spins, ends instead in another insulating state. That lies 25 meV per atom above the lowest state that a search of the orbitals finds, with both on a starting guess that a learned potential had relaxed and DFT hadn't."]}}